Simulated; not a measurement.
{"formula": "Cu2Al2SeS3", "space_group": "C2", "property": "spin–orbit splittings at the band edges", "method": {"name": "r²SCAN with spin–orbit coupling", "program": "dft", "known_error": "In our tests on 11 semiconductors with no atom heavier than tellurium, r²SCAN's split-off energies were typically 5% under the measured ones (in Carrier and Wei, arXiv:cond-mat/0403409), while its gaps are usually too narrow, and its spin splittings have had only one test against measurement (Sakano et al., arXiv:1205.3005)."}, "notes": ["The bands, and so the gap, were made self-consistent with spin–orbit coupling, with no atom moved.", "The remaining notes are on the crystal's structure and ground state.", "r²SCAN puts Cu's and Ag's filled d levels too high, so such a compound's gap is typically 0.6 to 1.1 eV too narrow, and can close."], "structure": {"cell": {"a": 11.871, "b": 5.365, "c": 5.37, "beta": 116.58}, "sites": [["Cu", "4c", 0.1321, 0, 0.8675], ["Al", "4c", 0.1274, 0.5206, 0.3838], ["Se", "2a", 0, 0.2625, 0], ["S", "2b", 0, 0.7577, 0.5], ["S", "4c", 0.2501, 0.2653, 0.7412]], "relaxed_in": "r²SCAN", "starting_structure": "a calculated one from the Open Quantum Materials Database"}, "values": {"r²SCAN_gap_without_the_coupling_eV": 2.02, "r²SCAN_gap_with_the_coupling_eV": 2.01, "valence_top_at": "Γ", "conduction_bottom_at": "Γ", "valence_spin_splitting_meV": 0, "valence_spin_splitting_coefficient_α_eV_Å": "under 0.05", "conduction_spin_splitting_meV": 0, "conduction_spin_splitting_coefficient_α_eV_Å": "under 0.05"}, "ground_state": {"method": "r²SCAN", "program": "dft", "energy_above_hull_meV_per_atom": 5, "magnetic_order": "none"}, "notes_on_the_results": {"notes": ["Without the coupling, the valence edge at Γ has three levels within 235 meV. With it, the second pair of levels there lies 158 meV lower than the first, and the third 236 meV lower. The closest fit to one threefold level has a split-off energy of 19 meV. That doesn't count as a value, since unrelated levels can fit so small an energy by chance.", "Without the coupling, the conduction edge isn't a threefold level that lies clear of the other bands, so it gets no split-off energy.", "Spins at the valence edge: the band's two branches lie within 1 meV of each other. Near Γ they have no splitting that is linear in k, or one with a coefficient under 0.05 eV Å.", "Spins at the conduction edge: the band's two branches lie within 1 meV of each other. Near Γ they have no splitting that is linear in k, or one with a coefficient under 0.05 eV Å."]}, "run_times": {"this_property": ["r²SCAN+SOC single point with band energies (8 atoms, 60 k-points, with a search for the band edges): 54 s on 16 vCPUs (AMD EPYC)."]}}